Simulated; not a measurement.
{"formula": "AgGa", "space_group": "R-3m", "property": "optical response and colour of a metal", "method": {"name": "r²SCAN", "program": "dft", "known_error": "In our tests on 21 metals, its reflectance near 633 nm missed the measured one by 4 percentage points in the median, but by 19 to 28 in copper, TiN and AuAl₂, and in an earlier test by 38 in VN."}, "notes": ["The spectrum is that of independent particles, without local fields or spin–orbit coupling. The free electrons' damping isn't calculated, but taken as 0.1 eV. The transitions between bands are smeared by 0.1 eV, and their lifetimes, which would smooth peaks and dips, are left out.", "A reflectance is a flat surface's at normal incidence, and the colour is that of its mirror reflection in daylight. They and ε are means over polarisations. The film is free-standing and has that mean ε, and the sunlight is AM1.5G. The sphere is far smaller than the wavelength, and a value for a range is a mean over photon energy.", "r²SCAN puts the filled d bands of Ag too high, so any transitions from them begin too low, in a true metal by some tenths of an eV.", "The lowest plasmon is taken as the first energy at which ε₁ rises through zero with an ε₂ under 2, or under 5 if that zero is sharp. The strongest peak of energy loss can lie far higher. Over 8 eV ε₁ often grazes zero, so the plasmon can be many eV wide, and another zero could have counted. Its energy hasn't been tested against measurement."], "caution": "The crystal's structure or ground state is in some doubt; see the notes after the results.", "values": {"unscreened_plasma_energy_of_free_electrons_eV": 8.21, "least_unscreened_plasma_energy_over_polarisations_eV": 7.67, "polarisation_of_plasmon_and_onset": "none, as they are those of the mean ε", "lowest_plasmon_eV": 10.77, "interband_onset_eV": null, "reflectance_percent": {"450 nm": 78, "550 nm": 79, "633 nm": 80, "650 nm": 80}, "permittivity_at_633_nm": {"ε1": -27, "ε2": 21}, "interband_ε2": {"0.5 eV": 97, "0.75 eV": 67, "1 eV": 52, "1.25 eV": 38, "1.5 eV": 30, "2 eV": 19, "3 eV": 11, "5 eV": 3.0}, "plasmonic_quality_−ε1/ε2_at_633_nm": 1.3, "colour_CIELAB": {"L*": 91, "a*": 1, "b*": 1, "C*": 1}, "sunlight_absorbed_by_an_opaque_piece_percent": 18, "daylight_through_a_10_nm_film_percent": 18, "width_of_hyperbolic_range_eV": 0.0, "absorption_of_a_small_sphere_in_water_um2_per_um3": {"400 to 700 nm": 7.2, "700 to 1350 nm": 2.3}, "mean_interband_ε2_from_800_to_2500_nm": 52}, "structure": {"cell": {"a": 2.979, "c": 26.693}, "sites": [["Ag", "6c", 0, 0, 0.1231], ["Ga", "6c", 0, 0, 0.3745]], "relaxed_in": "r²SCAN", "starting_structure": "a guess, made by putting other elements into another crystal's structure, and relaxing or resizing it with learned potentials"}, "ground_state": {"method": "r²SCAN", "program": "dft", "energy_above_hull_meV_per_atom": 43, "magnetic_order": "none"}, "notes_on_the_results": {"notes": ["The free electrons' plasma energy is 8.21 eV (8.5 across c and 7.7 along c). With the transitions between bands, the lowest plasmon lies at 10.77 eV, where the mean ε₁ rises through zero and ε₂, with the free electrons' part, is 1.0.", "The mean ε₂ of the transitions between bands is already over 1 at 0.3 eV, the lowest energy that is looked at, so no onset is given. A clear window, in which it stays under 1 just above the plasmon, is looked for only where the plasmon lies under 5 eV.", "At 633 nm, by axis, ε is −36 + 16i across c and −8.4 + 29i along c. Depending on the polarisation, it reflects 88% across c and 65% along c, a contrast of 23 points.", "The absorption of a small sphere of it in water has no strong, clear peak between 0.5 and 5 eV, but rises to 160 μm² per μm³ by 5 eV. The sphere's plasmon needs ε₁ near −3.5 and a small ε₂.", "The remaining notes are on the crystal's structure and ground state.", "Another structure of this formula, one built by analogy with a form of AuGa, in space group Pnma, lies 16 meV per atom below the crystal."]}, "run_times": {"this_property": ["r²SCAN single point with independent-particle optics (4 atoms, 1,024 k-points, 54 bands, k·p interpolation between the k-points): 56 s on 4 vCPUs (Intel Xeon)."]}}